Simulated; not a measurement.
{"formula": "CaB4O7", "space_group": "Pmn2_1", "property": "electronic permittivity and Born charges", "method": {"name": "HSE06 perturbation theory, with the ions held, on the structure from r²SCAN", "program": "dft", "known_error": "In our tests of HSE06 on 19 crystals without moments, the electronic permittivity was typically 2% from the measured one, and at worst 35% too low."}, "notes": ["The indices and the reflectance, at normal incidence, hold well below the gap and above the vibrations, and the polarisability is by Clausius and Mossotti's relation. A single permittivity is a mean over directions, and the single index and the reflectance follow from the mean electronic permittivity. The principal indices are listed lowest first, and the birefringence is their spread.", "Tensors have x along a and y in the plane of a and b, and a Born tensor is that of the atom at its site's listed position, with a row for each direction of the field. An element's sites are numbered in the structure's order.", "The structure's stability wasn't tested in HSE06.", "The remaining notes are on the crystal's structure and ground state.", "A real form can lie above another if it is made at high pressure or temperature. DFT can also misrank two forms, as r²SCAN puts rutile above anatase, and hcp Co above bcc.", "The gap in r²SCAN is typically 20 to 30% too narrow, by our tests."], "caution": "The crystal's structure or ground state is in some doubt; see the notes after the results.", "structure": {"cell": {"a": 10.583, "b": 4.367, "c": 4.192}, "sites": [["Ca", "2a", 0, 0.1955, 0], ["B", "4b", 0.1206, 0.6731, 0.4933], ["B", "4b", 0.2493, 0.8218, 0.0164], ["O", "2a", 0, 0.7831, 0.6033], ["O", "4b", 0.1336, 0.7229, 0.1529], ["O", "4b", 0.1378, 0.3522, 0.5704], ["O", "4b", 0.2251, 0.8629, 0.6571]], "relaxed_in": "r²SCAN", "starting_structure": "a calculated one from the Materials Project"}, "values": {"electronic_permittivity": 2.96, "refractive_index": 1.72, "principal_refractive_indices": [1.717, 1.719, 1.723], "birefringence": 0.006, "reflectance_below_the_gap": 0.07, "electronic_polarisability_Å3_per_formula_unit": 9.13, "electronic_permittivity_tensor": [[2.95, 0, 0], [0, 2.95, 0], [0, 0, 2.97]], "born_charges_e": [{"site": "Ca", "mean": 2.57, "tensor": [[2.59, 0, 0], [0, 2.58, -0.02], [0, -0.03, 2.53]]}, {"site": "B1", "mean": 2.5, "tensor": [[2.57, -0.15, -0.21], [0.05, 2.53, -0.08], [0.04, 0.02, 2.41]]}, {"site": "B2", "mean": 2.46, "tensor": [[2.44, -0.03, 0.11], [-0.21, 2.39, -0.08], [-0.09, 0.01, 2.54]]}, {"site": "O1", "mean": -1.78, "tensor": [[-2.59, 0, 0], [0, -1.41, -0.17], [0, -0.17, -1.36]]}, {"site": "O2", "mean": -1.75, "tensor": [[-1.77, -0.16, 0.41], [-0.2, -1.41, 0.3], [0.39, 0.23, -2.09]]}, {"site": "O3", "mean": -1.8, "tensor": [[-1.8, 0.45, 0.16], [0.55, -2.24, 0.12], [0.06, 0.14, -1.37]]}, {"site": "O4", "mean": -1.79, "tensor": [[-1.44, -0.37, -0.3], [-0.36, -1.86, 0.2], [-0.34, 0.12, -2.08]]}]}, "ground_state": {"method": "r²SCAN", "program": "dft", "energy_above_hull_meV_per_atom": 6, "magnetic_order": "none"}, "notes_on_the_results": {"notes": ["The remaining notes are on the crystal's structure and ground state.", "The crystal lies 6 meV per atom above another structure of this formula, one from the Materials Project in space group P2_1/c."]}, "run_times": {"this_property": ["HSE06 single point (24 atoms, 18 k-points): 11 s on 16 vCPUs (AMD EPYC).", "HSE06 DFPT permittivity and Born charges with their ground state (24 atoms, 18 k-points): 3.6 min on 16 vCPUs (AMD EPYC).", "Together these used 61 vCPU-minutes."]}}